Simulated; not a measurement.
{"formula": "AuGa2Te4", "space_group": "P-42m", "property": "plasma frequency and Fermi velocity", "method": {"name": "r²SCAN+rVV10", "program": "The DFT code and BoltzTraP2 26.3.1", "known_error": "In our tests on 28 metals, its plasma frequencies missed the measured ones by 13% in the median and were mostly too high, most of all in the magnets Fe and FeSn, at 1.7 and 2.6 times the measured."}, "notes": ["BoltzTraP2 interpolated the bands from 100 irreducible k-points. The sums over the Fermi surface are at 300 K, without spin–orbit coupling. The plasma frequency is Drude's, unscreened. All electrons are taken to have one mean free path λ, which isn't calculated. Correlations that make electrons heavier are left out."], "structure": {"cell": {"a": 5.74, "c": 6.449}, "sites": [["Au", "1a", 0, 0, 0], ["Ga", "2f", 0.5, 0, 0.5], ["Te", "4n", 0.2717, 0.2717, 0.243]], "relaxed_in": "r²SCAN+rVV10", "starting_structure": "a calculated one from the Alexandria database"}, "values": {"plasma_frequency_eV": 2.69, "rms_fermi_velocity_1e5_m_per_s": 4.27, "resistivity_times_mean_free_path_1e-16_ohm_m2": 30.6, "lowest_plasma_frequency_eV": 1.55, "highest_plasma_frequency_eV": 3.11, "resistivity_times_mean_free_path_along_best_axis_1e-16_ohm_m2": 24.2, "resistivity_times_mean_free_path_along_worst_axis_1e-16_ohm_m2": 64.7}, "ground_state": {"method": "r²SCAN+rVV10", "program": "dft", "energy_above_hull_meV_per_atom": 50, "magnetic_order": "none"}, "notes_on_the_results": {"notes": ["The plasma frequency is 3.11 eV in the ab plane and 1.55 along c, with a root mean square of 2.69. On their own k-mesh, these sums have 0.46 states per eV and atom at the Fermi level.", "The resistivity times λ is 24.2 × 10⁻¹⁶ Ω m² in the ab plane and 64.7 along c, with a harmonic mean of 30.6."]}, "run_times": {"this_property": ["r²SCAN+rVV10 single point with band energies (7 atoms, 200 k-points, bands at 45 k-points): 19 s on 4 vCPUs (AMD EPYC).", "r²SCAN+rVV10 single point with band energies, 2 runs (7 atoms, 200 k-points): 11 s (bands at 100 k-points) and 28 s (bands at 320 k-points) on 16 vCPUs (AMD EPYC).", "BoltzTraP2, band interpolation and Boltzmann transport, 2 runs (7 atoms, 3 bands): 3 s (45 irreducible k-points) and 3 s (100 irreducible k-points) on 4 vCPUs (AMD EPYC).", "Together these used 12 vCPU-minutes."]}}